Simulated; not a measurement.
{"material": "amorphous Si₇₃B₂₇ oxynitride with 48% N", "family": "silicate glasses and oxynitrides", "design": {"base": "Si", "second": "B", "second_percent": 27, "third": null, "third_percent": 0, "fourth": null, "fourth_percent": 0, "nitrogen": 48}, "nominal_atomic_percent": {"B": 10.78, "N": 28.83, "O": 31.23, "Si": 29.15}, "method": "One cell of this glass, which learned potentials quenched from the melt and DFT then relaxed. One cell's values scatter about the glass's. Springs kept the hot anions from pairing. So fast a quench leaves more disorder than a real glass has, and the composition may really crystallise or unmix. VASP then calculated the cells in r²SCAN+rVV10 at one k-point, without spin. A cell counts as relaxed if no force is over 0.15 eV/Å. A learned potential proposes how the ions follow a strain or a field, and directions in which it slides are pinned. That can leave one cell's modulus a fifth too high. The moduli are Voigt's averages, an upper bound. Neighbours are counted within 1.32 times the cation's usual distance to its three nearest anions, and their means are over the cations. The mean bond length averages each kind of bond's median. The formation energy is from the elements' crystals and molecules, whose runs had their own cutoff and k-meshes, with no correction. The electrons' responses are plain r²SCAN's. The spectrum is of independent electrons on a finer mesh, with the empty bands raised by HSE06's shift. Tauc's line is fitted where α is 30,000 to 200,000 per cm, and no gap is given where it ends well below the cells' lowest transitions. The index is at 633 nm, from ε∞ in a finite field, with that spectrum's dispersion.", "check_against_measurements": {"summary": "Against measurements on dense films and bulk glasses of oxides and oxynitrides, this method's mean error, and its root-mean-square error in a change, were: density 1% low and 5% (45 cases); Young's modulus 18% low and 21% (29 cases); index 1% high and 3% (34 cases); dielectric constant κ 3% low and 37% (76 cases); Tauc gap 13% low and 23% (31 cases, and 1 with no value). Over amorphous materials of all sorts, they were 1% high and 2% for 50 bond lengths, and 1% high and 13% for 53 coordination numbers. No formation energy or thermal conductivity was compared.", "properties": {"density": {"bar": "met", "least_change_taken_as_resolved": "12%"}, "Young's modulus": {"bar": "missed, with an error in a change of 21% (23% among films), against a bar of 11% and 64% for predicting no change", "least_change_taken_as_resolved": "26%"}, "refractive index": {"bar": "missed, with an error in a change of 4.1% among films, against a bar of 3.5% and 19% for predicting no change", "least_change_taken_as_resolved": "7%"}, "dielectric constant κ": {"bar": "missed, with an error in a change of 37% (45% among films), against a bar of 15% and 90% for predicting no change", "least_change_taken_as_resolved": "45%"}, "Tauc gap": {"bar": "missed, with an error in a change of 23%, against a bar of 9% and 39% for predicting no change", "least_change_taken_as_resolved": "26%"}, "mean bond length": {"bar": "missed, with an error in a change of 2.7% among films, against a bar of 2% and 22% for predicting no change", "least_change_taken_as_resolved": "4%"}, "mean coordination number": {"bar": "missed, with an error in a change of 13% (15% among films), against a bar of 10% and 69% for predicting no change", "least_change_taken_as_resolved": "17%"}}}, "caution": "Some of these results are doubtful; see the notes after them.", "atoms_in_the_cell": {"B": 11, "N": 29, "O": 31, "Si": 29}, "density_g_per_cm3": 2.483, "youngs_modulus_gpa": 123.683, "mean_coordination": 3.7, "mean_bond_length_angstrom": 1.627, "formation_energy_ev_per_atom": -1.847, "static_dielectric_constant": 5.618, "refractive_index": 1.719, "tauc_gap_ev": 5.515, "bulk_modulus_gpa": 88.0, "shear_modulus_gpa": 48.857, "electronic_dielectric_constant": 2.898, "hse06_gap_between_levels_at_gamma_ev": 4.858, "failures": [], "structure_from_the_learned_potential": {"cubic_cell_side_angstrom": 10.71, "positions_angstrom": {"B": [[9.993, 8.696, 8.45], [4.0, 0.426, 5.101], [3.657, 9.278, 9.873], [1.728, 4.266, 0.504], [0.923, 10.316, 3.242], [6.268, 9.312, 8.984], [0.703, 7.624, 6.656], [1.962, 0.138, 9.977], [4.824, 2.869, 9.198], [3.537, 9.647, 3.371], [6.945, 8.293, 5.128]], "N": [[1.264, 4.021, 9.965], [0.947, 0.232, 6.409], [4.958, 9.387, 9.846], [5.778, 5.996, 2.189], [5.728, 0.482, 1.433], [2.142, 2.852, 7.484], [9.443, 8.47, 9.808], [1.709, 6.354, 3.885], [1.813, 8.218, 5.914], [0.797, 9.406, 2.034], [5.525, 5.82, 7.898], [4.752, 3.892, 9.975], [9.0, 0.623, 5.494], [4.149, 4.44, 3.527], [4.803, 1.925, 8.195], [4.026, 8.141, 3.725], [7.025, 7.768, 3.752], [4.248, 3.978, 6.222], [3.793, 1.798, 5.376], [2.357, 9.384, 10.166], [7.613, 1.064, 3.506], [10.601, 6.618, 6.025], [9.867, 8.167, 3.787], [9.367, 5.7, 3.719], [2.103, 10.064, 3.993], [9.024, 7.453, 1.574], [1.982, 4.591, 1.697], [3.064, 5.417, 8.247], [0.054, 4.766, 7.991]], "O": [[6.019, 3.054, 2.209], [7.328, 1.965, 8.872], [9.309, 3.265, 9.905], [3.472, 9.708, 1.919], [7.157, 9.647, 10.381], [10.656, 0.58, 3.415], [4.667, 6.538, 10.411], [6.398, 10.348, 8.095], [6.547, 1.358, 6.224], [4.449, 10.639, 3.925], [1.776, 0.663, 0.498], [5.739, 8.259, 1.408], [2.024, 3.687, 4.378], [9.245, 0.55, 9.94], [3.859, 6.538, 5.727], [3.59, 10.275, 6.145], [7.905, 1.989, 0.9], [9.03, 9.976, 1.481], [8.894, 4.412, 5.991], [9.841, 5.767, 10.362], [9.456, 9.713, 7.671], [6.864, 7.335, 6.082], [8.399, 6.186, 7.81], [7.025, 4.435, 4.074], [7.32, 6.529, 10.56], [10.264, 1.62, 7.756], [0.349, 8.002, 7.954], [1.895, 0.686, 8.804], [9.433, 2.969, 3.881], [6.877, 9.616, 5.375], [6.701, 8.088, 8.572]], "Si": [[2.403, 4.85, 3.25], [9.953, 8.788, 2.173], [10.326, 4.444, 9.61], [0.01, 6.682, 4.304], [7.343, 0.436, 5.107], [8.906, 7.021, 10.668], [4.506, 5.399, 9.263], [2.846, 7.345, 4.755], [5.488, 7.542, 3.023], [4.175, 5.5, 6.882], [8.634, 4.31, 4.386], [6.882, 6.822, 7.618], [5.777, 9.831, 0.653], [8.787, 9.87, 10.591], [1.728, 4.335, 8.303], [9.306, 1.345, 3.952], [3.762, 2.527, 6.94], [3.61, 3.386, 4.741], [8.419, 1.956, 10.092], [1.171, 1.467, 7.595], [8.549, 7.127, 3.207], [2.099, 9.859, 1.141], [6.349, 1.199, 7.83], [9.977, 0.276, 6.787], [2.054, 9.902, 5.701], [5.768, 4.441, 2.979], [6.767, 1.596, 2.037], [5.942, 6.695, 0.667], [9.643, 5.501, 6.934]]}}, "structure_relaxed_by_dft": {"cubic_cell_side_angstrom": 10.708, "positions_angstrom": {"B": [[9.988, 8.694, 8.457], [4.012, 0.431, 5.093], [3.628, 9.274, 9.845], [1.748, 4.26, 0.492], [0.934, 10.306, 3.256], [6.218, 9.298, 8.955], [0.715, 7.618, 6.665], [1.93, 0.184, 10.009], [4.811, 2.845, 9.218], [3.554, 9.64, 3.367], [6.95, 8.278, 5.132]], "N": [[1.265, 3.986, 9.959], [0.949, 0.217, 6.44], [4.935, 9.396, 9.842], [5.8, 6.0, 2.179], [5.687, 0.504, 1.429], [2.123, 2.86, 7.449], [9.438, 8.47, 9.813], [1.718, 6.353, 3.899], [1.823, 8.216, 5.92], [0.814, 9.371, 2.053], [5.542, 5.796, 7.895], [4.722, 3.874, 9.988], [8.992, 0.582, 5.473], [4.154, 4.455, 3.513], [4.79, 1.927, 8.183], [4.029, 8.13, 3.713], [7.026, 7.761, 3.755], [4.227, 3.985, 6.201], [3.802, 1.803, 5.354], [2.331, 9.419, 10.152], [7.607, 1.052, 3.494], [10.608, 6.608, 6.036], [9.87, 8.164, 3.798], [9.376, 5.692, 3.726], [2.12, 10.077, 4.004], [9.022, 7.461, 1.58], [1.993, 4.662, 1.667], [3.074, 5.404, 8.245], [0.055, 4.764, 8.0]], "O": [[6.042, 3.069, 2.203], [7.317, 1.951, 8.867], [9.286, 3.278, 9.903], [3.481, 9.7, 1.908], [7.151, 9.667, 10.4], [10.657, 0.571, 3.414], [4.673, 6.532, 10.398], [6.377, 10.339, 8.083], [6.547, 1.354, 6.213], [4.475, 10.617, 3.93], [1.769, 0.676, 0.554], [5.745, 8.265, 1.395], [2.019, 3.68, 4.325], [9.259, 0.55, 9.934], [3.895, 6.557, 5.734], [3.603, 10.286, 6.154], [7.9, 1.968, 0.889], [9.043, 9.986, 1.485], [8.889, 4.41, 5.996], [9.866, 5.765, 10.387], [9.442, 9.704, 7.671], [6.915, 7.319, 6.089], [8.416, 6.184, 7.841], [7.028, 4.443, 4.076], [7.334, 6.508, 10.556], [10.223, 1.637, 7.72], [0.351, 8.007, 7.957], [1.835, 0.783, 8.862], [9.423, 2.958, 3.88], [6.842, 9.602, 5.379], [6.688, 8.077, 8.58]], "Si": [[2.412, 4.87, 3.227], [9.954, 8.795, 2.184], [10.33, 4.439, 9.619], [0.018, 6.68, 4.315], [7.328, 0.415, 5.094], [8.918, 7.019, 10.676], [4.517, 5.375, 9.258], [2.86, 7.343, 4.762], [5.495, 7.54, 3.017], [4.187, 5.5, 6.879], [8.637, 4.307, 4.388], [6.895, 6.809, 7.626], [5.761, 9.844, 0.648], [8.778, 9.873, 10.593], [1.728, 4.326, 8.299], [9.298, 1.33, 3.947], [3.752, 2.531, 6.927], [3.604, 3.389, 4.716], [8.419, 1.949, 10.079], [1.14, 1.486, 7.593], [8.554, 7.118, 3.214], [2.099, 9.847, 1.142], [6.33, 1.197, 7.819], [9.964, 0.263, 6.78], [2.065, 9.901, 5.716], [5.776, 4.45, 2.974], [6.754, 1.591, 2.029], [5.951, 6.694, 0.654], [9.644, 5.497, 6.942]]}}, "notes_on_the_results": {"known_limit": "Over the 6 cells of amorphous Si₇₃B₂₇ oxynitride with 48% N, 10 of the 64 B atoms have only two neighbours. The learned potential's fast quench often leaves such atoms, so boron's coordination here, and the properties that depend on it, needn't be a real glass's."}, "run_times": ["melt and quench on the learned potential PET-MAD-S 1.6 (with VASP's single points, to correct its pressure), 6 runs (98 to 100 atoms): 2,905 to 8,214 s each on 4 vCPUs (AMD EPYC, Intel Xeon).", "r²SCAN+rVV10 relaxation in VASP, 6 runs (98 to 100 atoms): 176 to 677 s each on 16 vCPUs (AMD EPYC, Intel Xeon).", "r²SCAN response to a field in VASP, 4 runs (98 to 100 atoms): 1,082 to 1,292 s each on 16 vCPUs (AMD EPYC).", "r²SCAN+rVV10 force constants in VASP, 4 runs (98 to 100 atoms): 377 to 714 s each on 16 vCPUs (AMD EPYC).", "r²SCAN+rVV10 elastic constants in VASP, 6 runs (98 to 100 atoms): 546 to 1,033 s each on 16 vCPUs (AMD EPYC, Intel Xeon).", "HSE06 levels in VASP, 4 runs (98 to 100 atoms): 126 to 155 s each on 16 vCPUs (AMD EPYC).", "r²SCAN optical spectrum in VASP, 4 runs (98 to 100 atoms): 353 to 689 s each on 16 vCPUs (AMD EPYC, Intel Xeon).", "r²SCAN response to a field in VASP (again, by damped steps, as the Born charges had missed their sum rule), 2 runs (100 atoms): 1,481 to 1,793 s each on 16 vCPUs (AMD EPYC)."]}